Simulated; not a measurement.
{"formula": "CsRb2CeCl8", "space_group": "P2/m", "property": "relaxed structure and formation energy", "method": {"name": "r²SCAN+rVV10", "program": "dft", "known_error": "On compounds with a large volume per atom in our tests, it missed measured formation enthalpies by 0.06 eV per atom and volumes by 1.7% on average. Its competing phases and elements may have used any of our builds. Put on one zero, their energies agreed within 0.13 meV per atom in nine of ten, but about one magnetic run in fifty ended in another state."}, "notes": ["The hull is built from a list of measured and predicted phases of these elements, in the same method. Most of those were relaxed by a learned potential and then loosely by DFT, which in a few left the potential's cell as it was.", "The states at the Fermi level are averaged over about 0.1 eV.", "A label such as Cl1 counts that element's sites, in the structure's order.", "The formation energy is relative to bcc Cs, bcc Rb, fcc Ce and Cl₂ molecules.", "Our list of phases has no other structure of this formula, so none was compared.", "r²SCAN leaves the 4f electron of trivalent Ce at the Fermi level, which can make an insulator a metal. A partly filled 4f shell has several states in r²SCAN, and a calculation can end in one that is up to 0.1 eV per atom above the lowest."], "caution": "Some of these results are doubtful; see the notes after them.", "structure": {"cell": {"a": 5.673, "b": 7.218, "c": 9.517, "beta": 107.28}, "sites": [["Cs", "1a", 0, 0, 0], ["Rb", "2n", 0.3542, 0.5, 0.6914], ["Ce", "1c", 0, 0, 0.5], ["Cl", "2m", 0.3691, 0, 0.7458], ["Cl", "2n", 0.2402, 0.5, 0.999], ["Cl", "4o", 0.1834, 0.2595, 0.3722]], "relaxed_in": "r²SCAN+rVV10", "before_relaxation": {"source": "a calculated one from the Alexandria database", "space_group": "P-1", "cell": {"a": 5.975, "b": 7.708, "c": 10.275, "alpha": 90.11, "beta": 90.42, "gamma": 90.41}, "sites": [["Cs", "1a", 0, 0, 0], ["Rb", "2i", 0.4949, 0.5006, 0.7221], ["Ce", "1b", 0, 0, 0.5], ["Cl", "2i", 0.2106, 0.7005, 0.4969], ["Cl", "2i", 0.2309, 0.505, 0.0002], ["Cl", "2i", 0.2438, 0.1265, 0.308], ["Cl", "2i", 0.2485, 0.1214, 0.6943]]}}, "values": {"formation_energy_eV_per_atom": -2.165, "energy_above_hull_meV_per_atom": 43, "cohesive_energy_eV_per_atom": 3.61, "band_gap_eV": 0.0, "states_at_fermi_level_per_eV_per_atom": 0.07, "unenhanced_sommerfeld_coefficient_mJ_per_K2_per_mol_of_atoms": 0.18, "density_g_per_cm3": 3.25, "volume_Å3_per_atom": 31.01, "magnetic_order": "none", "dimensions_of_bonding": 3, "is_polar": false, "nearest_neighbours_Å": {"Ce–Cl": 2.61, "Cl–Cl": 2.73, "Rb–Cl": 3.15, "Cs–Cl": 3.64}, "neighbours": {"Cs": "12 Cl at 3.64 to 3.87 Å [distorted CsCl₁₂ icosahedron]", "Rb": "10 Cl at 3.15 to 3.64 Å", "Ce": "6 Cl (4 at 2.61 and 2 at 2.64 Å) [CeCl₆ octahedron, angles 85 to 95°]", "Cl1": "1 Ce at 2.64 Å, 2 Cs at 3.64 and 3.68 Å and 2 Rb at 3.64 Å", "Cl2": "1 Cl at 2.73 Å, 2 Rb at 3.15 and 3.18 Å and 2 Cs at 3.86 Å", "Cl3": "1 Ce at 2.61 Å, 3 Rb (1 at 3.35, 1 at 3.38 and 1 at 3.40 Å) and 1 Cs at 3.87 Å"}, "lowest_mixture_of_other_formulas": [{"formula": "Cs2CeCl6", "space_group": "P-3m1", "share_of_atoms": 0.375, "formation_energy_eV_per_atom": -2.432, "structure_is_from": "the Materials Project"}, {"formula": "Rb2CeCl6", "space_group": "P-3m1", "share_of_atoms": 0.375, "formation_energy_eV_per_atom": -2.372, "structure_is_by_analogy": true}, {"formula": "RbCl3", "space_group": "Pnma", "share_of_atoms": 0.167, "formation_energy_eV_per_atom": -1.3, "structure_is_by_analogy": true}, {"formula": "RbCl", "space_group": "Pm-3m", "share_of_atoms": 0.083, "formation_energy_eV_per_atom": -2.282, "structure_is_from": "the Materials Project"}], "energy_above_that_mixture_meV_per_atom": 43}, "notes_on_the_results": {"notes": ["DFT reaches this structure both by itself and after a learned potential has taken the relaxation's first steps. No distortion of lower symmetry was looked for, except any that an order of spins or orbitals brings, so the crystal may be unstable against one.", "The crystal's relaxation began in space group P-1 with 12 atoms in the primitive cell, and ended within 0.03 Å of the higher symmetry of space group P2/m.", "The RbCl in the mixture lies 5 meV per atom below its usual form, which is in space group Fm-3m (COD 9009736).", "Weak moments appear on a coarse mesh of k-points, but not on the finest.", "In our runs, under 1% of the halogen-rich crystals that began from a measured structure were metals without moments. So the real crystal may distort, split its valences or take moments, and have a gap, though HSE06 seldom opened one in such a metal's own structure."]}, "run_times": {"relaxation_and_ground_state": ["The learned potential PET-MAD, first guess at the structure, which DFT may not use (12 atoms): 23 s on 4 vCPUs (AMD EPYC).", "r²SCAN+rVV10 single point, 5 runs (12 atoms): from 5 s (32 k-points, spin-polarised) to 38 s (60 k-points, spin-polarised, light settings) on 16 vCPUs, summing to 73 s.", "r²SCAN+rVV10 relaxation, 8 runs (12 atoms): from 8 s (48 k-points, 2 steps) to 58 s (280 k-points, spin-polarised, 3 steps) on 16 vCPUs, summing to 4.4 min.", "r²SCAN+rVV10 single point with band energies (12 atoms, 128 k-points, bands at 334 k-points): 25 s on 16 vCPUs (Intel Xeon).", "Together these used 98 vCPU-minutes."]}}